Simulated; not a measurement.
{"material": "amorphous SiO₂/largely crystalline HfO₂ with an oxide layer of 50% Al and 50% Lu", "family": "dipole layers between amorphous silica and largely crystalline hafnia", "design": {"dopant": "Al", "codopant": "Lu", "share": 50}, "added_cations_1e14_per_cm2": {"Al": 3.63, "Lu": 3.63}, "method": "Learned potentials made this structure. NEP89 quenched the two films, and PET-MAD relaxed them, and then, with every mass set to 25 u, melted the middle of the stack at 5000 K, held it at 3200 K for 4.5 ps, cooled it to 1400 K in 9 ps and then to 100 K, and relaxed it. r²SCAN at 500 eV (PAW, Γ point, dipole correction) then relaxed it for up to 12 steps, towards 0.12 eV/Å. Atoms tagged 0 stayed where the potentials put them, and those tagged 2 moved as one body. The undoped stacks' and crystalline oxides' values were calculated beforehand in the DFT code, with the same PAW files. A threshold shift is the vacuum step of a blank, which is the same stack with a layer of HfO₂, less this stack's.", "check_against_measurements": "This method missed its check: for six elements, differences between mean shifts were 0.32 V off, where 0.25 was allowed and predicting no change gives 0.44. That supports a large change's direction, and not its size. The other quantities are unchecked. Measured with Al alone, in other stacks: +40 mV for each 10¹⁴/cm² (Suarez-Segovia et al., IEEE Electron Device Letters), and +0.12 V for 0.56 nm of its oxide (Zheng et al., IEEE Transactions on Electron Devices, 2022). No measured shift was compared for Lu.", "limits": "There is no silicon channel, gate metal or fixed charge, and the layer was put at the interface by hand. The potentials have no explicit long-range electrostatics. PET-MAD's energies favour large dipoles more than r²SCAN's do, so it probably exaggerates differences between layers. The slab's free faces can set its gap. The melt's height is fixed by an assumed volume for each oxide, which the added thickness mostly repeats.", "note": "This is one small glass. Its step scatters from glass to glass by 0.6 to 1.2 V, depending on the layer, so only the mean of many is a prediction. A state's shares are as the DFT code divides it among the atoms, and another division would give other shares.", "zero_of_the_shifts": "The blank only adds HfO₂ to HfO₂, which should shift nothing, yet its vacuum step lies 0.26 ± 0.05 V from that of the stack with no layer, for an unknown cause. So the zero of these shifts is unsure by about that much, and those from the blank were mostly more negative than the measured ones. This layer's mean shift is negative from the blank and positive from the stack with no layer, so the calculation doesn't show which way it moves a threshold.", "threshold_shift_of_all_cells_V": {"mean": -0.135, "standard_error": 0.084, "cells": 128, "mean_from_the_stack_with_no_layer": 0.13}, "r2SCAN": {"vacuum_step_hafnia_less_silica_eV": 0.004, "slab_gap_eV": 3.866, "highest_filled_state_shares": {"O": 0.96, "Si": 0.0, "Hf": 0.04, "Al": 0.0, "Lu": 0.0}, "lowest_empty_state_shares": {"O": 0.59, "Si": 0.09, "Hf": 0.27, "Al": 0.01, "Lu": 0.03}, "threshold_shift_V": -1.833, "largest_force_left_eV_per_angstrom": 0.374, "dopants": {"Al": {"effective_coordination_number": 4.33, "oxygen_bond_angstrom": 1.784, "share_of_its_oxygens_on_Si": 0.27, "share_of_its_oxygens_on_Hf": 0.67}, "Lu": {"effective_coordination_number": 4.97, "oxygen_bond_angstrom": 2.205, "share_of_its_oxygens_on_Si": 0.32, "share_of_its_oxygens_on_Hf": 0.74}}, "Si_O_Si_bridges": 42, "oxygens_on_one_Si": 12, "O_O_bonds": 0}, "structure_from_the_learned_potentials": {"cell_angstrom": [10.5, 10.5, 29.0], "elements": "O O Si O O Si O O O O Si Si O Si O O Si Si Si O Si O O O Si Si O O O O Si Si O O O O Si O O O O O Si O Si Si O Si O O O O Si O O O O O O O O Si O Si Si Si O O Si O O O O O Hf O O O O O O Hf Hf Hf Hf O Hf Hf O O O O O O O Hf O Hf O O O O O O Hf O Hf Hf O O Hf O Hf O O O O O Hf Hf Hf O O Hf O O O Hf O O O Hf Hf O O Hf O O O O Hf Hf O O O Al Al Lu Al Lu O O Lu O O O O O O O Lu O Al O", "tags": "10011100110111100111001010010100011010000001010000110001011001111111010121122121211112211111222221211221122211222122111111112222111221221211222211111111111111111111", "positions_angstrom": [[4.813, 3.745, 10.734], [4.109, 6.675, 7.608], [1.584, 4.051, 8.131], [5.352, 5.791, 14.16], [2.227, 9.545, 17.551], [1.192, 3.898, 11.32], [2.352, 7.379, 5.854], [8.678, 5.124, 7.748], [3.254, 1.705, 10.354], [8.669, 3.634, 9.833], [1.629, 8.667, 6.575], [9.398, 9.464, 11.021], [10.061, 6.164, 14.543], [1.665, 8.938, 9.745], [3.304, 6.664, 12.691], [1.655, 8.47, 8.201], [7.398, 9.168, 8.664], [2.424, 6.431, 11.359], [4.92, 6.699, 12.918], [2.483, 3.28, 12.157], [3.836, 0.393, 6.432], [2.869, 3.189, 7.663], [1.187, 5.454, 11.8], [0.127, 3.354, 7.966], [2.562, 3.608, 16.068], [7.943, 5.652, 6.384], [7.91, 9.407, 5.564], [0.254, 9.661, 10.102], [6.96, 10.434, 7.744], [1.697, 7.711, 10.772], [5.672, 6.67, 8.027], [6.789, 10.482, 6.123], [5.194, 10.15, 5.882], [3.085, 9.705, 9.996], [9.449, 6.316, 19.774], [5.534, 3.272, 6.789], [9.824, 0.8, 13.513], [0.074, 8.82, 6.087], [6.182, 8.06, 8.723], [6.534, 6.389, 6.696], [7.602, 4.289, 5.511], [2.514, 9.981, 6.181], [3.943, 3.288, 6.433], [5.509, 0.518, 10.427], [9.007, 8.393, 6.29], [6.229, 1.146, 11.814], [3.984, 0.674, 8.038], [2.973, 6.073, 6.602], [8.116, 2.613, 7.414], [3.692, 1.853, 5.679], [9.15, 2.208, 14.064], [1.613, 4.017, 9.767], [9.042, 3.619, 8.262], [3.614, 4.779, 5.779], [7.008, 1.477, 5.478], [5.701, 6.079, 11.586], [8.846, 6.849, 5.737], [9.272, 8.088, 11.837], [8.266, 4.632, 12.455], [8.65, 8.45, 7.888], [5.913, 5.393, 8.995], [4.028, 0.478, 9.653], [7.463, 2.22, 11.602], [8.625, 3.409, 11.445], [3.831, 2.694, 11.474], [5.004, 5.289, 10.359], [9.485, 0.248, 12.054], [3.496, 5.909, 10.23], [7.038, 2.917, 6.248], [8.045, 9.632, 10.083], [1.665, 5.462, 7.353], [4.921, 1.999, 12.518], [0.434, 5.896, 23.515], [9.025, 2.324, 16.755], [1.093, 6.83, 15.672], [8.074, 7.637, 21.506], [5.353, 0.642, 21.702], [3.051, 0.089, 15.362], [8.118, 2.385, 23.461], [4.2, 9.759, 19.832], [0.428, 2.396, 23.52], [0.234, 8.748, 18.28], [8.471, 0.474, 18.718], [0.153, 2.629, 18.177], [3.9, 8.862, 16.508], [0.426, 9.399, 23.522], [6.826, 4.136, 23.088], [5.021, 5.638, 17.923], [6.929, 5.568, 18.533], [3.807, 2.953, 15.234], [4.55, 0.64, 17.565], [7.95, 10.416, 16.793], [8.074, 4.134, 21.503], [8.118, 9.382, 23.467], [5.353, 4.142, 21.698], [1.576, 7.647, 23.093], [0.103, 0.644, 21.704], [2.447, 0.081, 19.466], [2.824, 7.653, 21.506], [6.857, 9.821, 19.234], [1.249, 9.201, 19.909], [8.074, 0.634, 21.508], [5.353, 7.645, 21.7], [1.898, 1.987, 18.996], [7.588, 3.851, 17.536], [0.101, 7.646, 21.706], [4.238, 2.392, 21.987], [6.824, 7.637, 23.091], [0.872, 0.739, 13.951], [6.976, 2.039, 18.562], [1.574, 0.646, 23.096], [8.123, 5.881, 23.461], [9.489, 2.391, 21.99], [5.445, 8.18, 13.012], [5.677, 2.39, 23.515], [2.869, 9.398, 23.466], [4.285, 2.359, 19.887], [9.663, 4.506, 17.469], [4.758, 1.147, 15.698], [1.167, 0.217, 15.852], [2.893, 3.812, 19.466], [2.863, 7.616, 15.447], [1.598, 4.777, 15.459], [5.533, 0.777, 19.345], [2.825, 4.145, 21.502], [2.874, 5.897, 23.456], [2.872, 2.4, 23.464], [9.491, 5.891, 21.989], [9.118, 10.421, 14.732], [9.287, 9.339, 19.686], [0.99, 4.319, 19.126], [9.487, 9.394, 21.993], [6.823, 0.637, 23.093], [4.972, 7.538, 17.5], [5.681, 5.89, 23.512], [4.241, 5.893, 21.984], [4.106, 5.472, 19.654], [0.103, 4.141, 21.704], [9.467, 2.118, 19.622], [0.224, 8.796, 15.905], [1.579, 4.144, 23.091], [4.237, 9.394, 21.991], [5.676, 9.39, 23.519], [2.824, 0.651, 21.509], [0.01, 0.346, 17.739], [10.448, 5.615, 18.599], [8.198, 1.251, 15.574], [9.841, 4.002, 15.114], [8.733, 8.973, 15.931], [7.774, 7.653, 19.317], [5.415, 9.714, 15.358], [10.294, 3.148, 11.707], [6.041, 3.947, 14.657], [6.677, 0.08, 12.914], [7.767, 8.215, 14.611], [3.215, 4.258, 17.441], [0.907, 6.809, 17.687], [8.878, 8.028, 17.475], [1.403, 2.41, 16.333], [7.86, 4.453, 15.558], [8.544, 6.707, 13.152], [5.721, 4.081, 16.803], [6.411, 9.202, 13.962], [6.566, 1.863, 15.245]]}, "structure_after_r2SCAN": {"cell_angstrom": [10.5, 10.5, 29.0], "elements": "O O Si O O Si O O O O Si Si O Si O O Si Si Si O Si O O O Si Si O O O O Si Si O O O O Si O O O O O Si O Si Si O Si O O O O Si O O O O O O O O Si O Si Si Si O O Si O O O O O Hf O O O O O O Hf Hf Hf Hf O Hf Hf O O O O O O O Hf O Hf O O O O O O Hf O Hf Hf O O Hf O Hf O O O O O Hf Hf Hf O O Hf O O O Hf O O O Hf Hf O O Hf O O O O Hf Hf O O O Al Al Lu Al Lu O O Lu O O O O O O O Lu O Al O", "tags": "10011100110111100111001010010100011010000001010000110001011001111111010121122121211112211111222221211221122211222122111111112222111221221211222211111111111111111111", "positions_angstrom": [[4.649, 3.532, 10.349], [4.109, 6.675, 7.608], [1.584, 4.051, 8.131], [5.296, 5.796, 14.396], [2.46, 9.739, 17.117], [1.278, 3.974, 11.297], [2.352, 7.379, 5.854], [8.678, 5.124, 7.748], [3.136, 1.481, 10.415], [8.668, 3.654, 9.814], [1.629, 8.667, 6.575], [9.485, 9.59, 10.882], [10.298, 6.313, 14.206], [1.736, 8.927, 9.73], [3.46, 6.841, 12.673], [1.655, 8.47, 8.201], [7.398, 9.168, 8.664], [2.551, 6.508, 11.376], [5.037, 6.53, 12.989], [2.536, 3.268, 12.089], [3.836, 0.393, 6.432], [2.869, 3.189, 7.663], [1.358, 5.496, 11.84], [0.127, 3.354, 7.966], [2.794, 3.762, 15.543], [7.943, 5.652, 6.384], [7.91, 9.407, 5.564], [0.362, 9.736, 9.999], [6.96, 10.434, 7.744], [1.724, 7.721, 10.781], [5.672, 6.67, 8.027], [6.789, 10.482, 6.123], [5.194, 10.15, 5.882], [3.23, 9.547, 9.933], [9.719, 6.392, 19.27], [5.534, 3.272, 6.789], [9.983, 0.912, 13.211], [0.074, 8.82, 6.087], [6.182, 8.06, 8.723], [6.534, 6.389, 6.696], [7.602, 4.289, 5.511], [2.514, 9.981, 6.181], [3.943, 3.288, 6.433], [5.554, 0.574, 10.25], [9.007, 8.393, 6.29], [6.284, 1.15, 11.633], [3.984, 0.674, 8.038], [2.973, 6.073, 6.602], [8.116, 2.613, 7.414], [3.692, 1.853, 5.679], [9.358, 2.324, 13.773], [1.661, 4.096, 9.745], [9.042, 3.619, 8.262], [3.614, 4.779, 5.779], [7.008, 1.477, 5.478], [5.57, 5.405, 11.841], [8.846, 6.849, 5.737], [9.403, 8.252, 11.742], [8.221, 4.663, 12.394], [8.65, 8.45, 7.888], [5.913, 5.393, 8.995], [4.039, 0.406, 9.62], [7.453, 2.304, 11.553], [8.663, 3.444, 11.416], [3.804, 2.58, 11.366], [4.988, 5.102, 10.332], [9.55, 0.482, 11.734], [3.602, 5.954, 10.254], [7.038, 2.917, 6.248], [8.088, 9.698, 10.015], [1.665, 5.462, 7.353], [4.976, 1.961, 12.371], [0.747, 5.974, 22.993], [9.232, 2.45, 16.391], [1.4, 7.018, 15.237], [8.387, 7.715, 20.984], [5.667, 0.72, 21.18], [3.282, 0.218, 14.898], [8.432, 2.463, 22.939], [4.432, 9.839, 19.261], [0.742, 2.474, 22.998], [0.506, 8.863, 17.856], [8.754, 0.601, 18.399], [0.431, 2.762, 17.743], [4.234, 9.058, 16.241], [0.74, 9.476, 23.0], [7.139, 4.214, 22.566], [5.276, 5.739, 17.235], [7.16, 5.712, 17.982], [3.987, 3.047, 14.716], [4.868, 0.734, 17.005], [8.196, 10.542, 16.468], [8.387, 4.212, 20.981], [8.432, 9.46, 22.945], [5.666, 4.219, 21.176], [1.889, 7.725, 22.571], [0.417, 0.722, 21.182], [2.682, 0.221, 19.024], [3.137, 7.731, 20.984], [7.118, 9.902, 18.827], [1.524, 9.308, 19.471], [8.387, 0.711, 20.986], [5.666, 7.722, 21.178], [2.212, 2.11, 18.419], [7.83, 3.958, 17.176], [0.415, 7.724, 21.184], [4.551, 2.47, 21.465], [7.138, 7.715, 22.569], [1.031, 0.772, 13.569], [7.264, 2.141, 18.219], [1.887, 0.724, 22.574], [8.436, 5.959, 22.939], [9.802, 2.469, 21.468], [6.022, 7.774, 12.716], [5.99, 2.468, 22.993], [3.183, 9.476, 22.944], [4.55, 2.42, 19.374], [9.984, 4.619, 17.011], [4.965, 1.289, 15.126], [1.452, 0.36, 15.475], [3.234, 3.927, 18.933], [3.174, 7.808, 15.178], [1.882, 4.964, 14.931], [5.792, 0.852, 18.819], [3.138, 4.222, 20.98], [3.188, 5.974, 22.934], [3.185, 2.477, 22.942], [9.804, 5.968, 21.467], [9.202, 10.504, 14.325], [9.566, 9.426, 19.246], [1.322, 4.442, 18.652], [9.8, 9.471, 21.471], [7.136, 0.714, 22.571], [5.346, 7.699, 17.086], [5.994, 5.968, 22.99], [4.555, 5.971, 21.462], [4.464, 5.543, 19.03], [0.416, 4.219, 21.182], [9.776, 2.269, 19.216], [0.475, 8.961, 15.484], [1.892, 4.222, 22.569], [4.55, 9.472, 21.469], [5.989, 9.467, 22.997], [3.138, 0.728, 20.987], [0.254, 0.488, 17.335], [10.768, 5.725, 18.128], [8.397, 1.357, 15.25], [10.141, 4.147, 14.806], [8.987, 9.123, 15.595], [7.983, 7.725, 18.827], [5.595, 9.777, 14.888], [10.343, 3.31, 11.644], [6.494, 4.046, 14.103], [6.762, -0.037, 12.549], [7.971, 8.268, 14.415], [3.475, 4.396, 16.892], [1.2, 6.936, 17.224], [9.165, 8.139, 17.068], [1.571, 2.616, 15.811], [8.14, 4.652, 15.177], [8.677, 6.815, 13.018], [6.028, 3.997, 16.382], [6.622, 9.126, 13.645], [6.817, 1.955, 14.726]]}, "run_times": ["melt and quench of 2 cells with the learned potential PET-MAD, 64 runs (164 atoms): 1,995 to 9,779 s each on 4 vCPUs (AMD EPYC, Intel Xeon).", "r²SCAN relaxation, 128 runs (164 atoms): 112 to 1,323 s each on 16 vCPUs (AMD EPYC, Intel Xeon).", "HSE06 single point, 4 runs (164 atoms): 465 to 847 s each on 16 vCPUs (AMD EPYC, Intel Xeon)."]}